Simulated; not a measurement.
{"title": "First ligand exchange, on α-cristobalite SiO₂(101) with 4.9 single silanols per nm²: Ti(C₅Me₅)(OMe)₃ binds at O–H and loses OMe as MeOH", "sort": "first ligand exchange", "process": "Steps of this sort occur in a precursor's half-cycle of atomic layer deposition. These molecules and this surface are one of many combinations that were calculated for comparison, and need not be a working process.", "equation": "O–H* + Ti(C₅Me₅)(OMe)₃ → O–Ti(C₅Me₅)(OMe)₂* + MeOH", "notation": "A star marks what is bound to the surface. C₅Me₅ is pentamethylcyclopentadienyl and OMe is methoxo.", "surface": "α-cristobalite SiO₂(101) with 4.9 single silanols per nm²", "molecules": ["Ti(C₅Me₅)(OMe)₃, trimethoxo(pentamethylcyclopentadienyl)titanium", "MeOH, methanol"], "series": [{"series": "on several surfaces: Ti(C₅Me₅)(OMe)₃ binds at X–H and loses OMe as MeOH", "what_changes": "the surface", "here": "α-cristobalite SiO₂(101) with 4.9 single silanols per nm²"}, {"series": "on α-cristobalite SiO₂(101) with 4.9 single silanols per nm²: a precursor of Ti binds at O–H and loses OMe as MeOH", "what_changes": "the rest of the precursor", "here": "Ti(C₅Me₅)(OMe)₃"}, {"series": "on α-cristobalite SiO₂(101) with 4.9 single silanols per nm²: Ti(C₅Me₅)(OMe)₃ binds at O–H and loses L as HL", "what_changes": "which ligand L reacts", "here": "OMe"}], "method": {"slab": "The slab was cut from the bulk crystal, with two sheets of tetrahedra. Its lowest layers are held at the bulk's places, and their cut bonds are capped with H. Its top was annealed with the learned potential PET-MAD-S 1.6, and r²SCAN+rVV10 then chose among several forms. The cell has r²SCAN+rVV10's own lattice constants. For this record DFT relaxed all but the 40 held atoms of the slab's 112 (Si₃₂H₁₆O₆₄), in a periodic cell of 12.86 by 12.86 Å at 99° (1.63 nm²) that is 27.5 Å high. Any DFT that went into making the slab beforehand, as for its lattice constants, was done in our DFT code, another plane-wave PAW code.", "dft": "Plane-wave PAW DFT in VASP 6.6.1, with a cutoff of 500 eV, the Γ point alone, Gaussian smearing of 0.01 eV and a dipole correction. Each gas is one molecule in a box, at the same cutoff. The PAW datasets are VASP's C_GW_new, H_GW, O_GW_new, Si and Ti_sv_GW, whose projectors are applied in real space on slabs. Structures were converged on r²SCAN+rVV10's own forces, to 0.03 eV/Å unless a doubt says otherwise, by our optimiser, in which a learned potential only chooses the next point. Each energy is then a single point from a fresh start, with its total moment held at a whole number. Where a closed shell on a slab had orbitals that polarise easily, or a narrow gap, a start with opposed moments was tried too, and a triplet if that won, if the gap was narrow or, in r²SCAN+rVV10, if one atom had filled and empty levels close together. A molecule with a small gap was tried at other total moments. Other methods began from r²SCAN+rVV10's moments, and on a slab kept an open shell's total. The lowest state is given, and that search can miss a lower one. The values in HSE06-D3(BJ), rev-vdW-DF2 and RPBE are such single points on r²SCAN+rVV10's structures, and not those methods' own minima or saddles. RPBE has no dispersion term, so can put a state that dispersion binds, as it does a large adsorbed molecule, far too high. Short launches in RPBE start each run, seed its spins, and print the charges of r²SCAN+rVV10's orbitals, which they then hold still. Their energies and forces, of which VASP can warn, aren't used.", "search": "Paths were searched with the potential PET-MAD (PET-MAD-S 1.6, learned from r²SCAN without spin), with D3(BJ) added. From 16 choices of reacting atoms it relaxed 224 poses with the bonds half made, tried to climb from 32 of them to saddles, and drove the bonds from 20 other starts, and found 49 paths, repeats included. The choices were of these sorts: at an OH bonded to one Si, with that group's own hydrogen; at an OH bonded to one Si, with the proton of a neighbour, an OH bonded to one Si; at an OH bonded to one Si, with that group's own hydrogen, from a start that also touches an OH bonded to one Si. A second learned potential made 192 further searches for saddles and relaxed 200 poses of the adsorbed gas. The path that is given began as the second potential's proposal. 10 of the lowest paths were then tried in DFT. The record gives one that runs downhill from the gas if there is one, and otherwise the lowest, preferring those without side reactions. Each saddle has a negative curvature in DFT, and was followed down on both sides. A lower path, or another reaction altogether, may exist. Any barrier between the gas and the path's start wasn't searched for in DFT.", "clusters": "A value “on a cluster” is the slab's in HSE06-D3(BJ), plus the named method's less HSE06-D3(BJ)'s on C13H32O5Si2Ti, which is cut from each structure around the reacting atoms, with H on its 6 cut bonds. A gas is its own cluster. Those runs are PySCF's, all-electron and scalar-relativistic (X2C), with density fitting and no counterpoise correction. The functionals are in x2c-TZVPPall with added diffuse functions, and the VV10 and rVV10 terms are evaluated on densities that were converged without them. Whatever the cluster leaves out, such as most of a molecule's binding by dispersion, stays the hybrid's. As a test of the cut, the change from r²SCAN+rVV10 to HSE06-D3(BJ) in the barrier differs by 0.01 eV between cluster and slab, or 3% of that value. In six other cases, ωB97M-V's values on a cluster lay a mean 0.07 eV (6%) from its values on the whole slab in our DFT code, mostly binding more, and 0.19 eV (25%) for one adsorption.", "zero_point_terms": "They are harmonic, from the vibrations of 12 atoms at and around the reacting bonds, with all the others held. Each is for r²SCAN+rVV10's own states, and needn't suit a method whose value is between others. None is given for a value whose free molecule isn't wholly among those atoms. DFT's are from central differences of 0.03 Å, which soften the turning of an X–H, so that a free H₂'s or HF's reads up to about 200i cm⁻¹. "}, "known_errors": ["This sort of step missed our check against measurements. Against 4 measured apparent activation energies, of silanes with silica's OH and of water with Al–CH₃, with zero-point terms added, r²SCAN+rVV10 was off by 0.27 eV on average (31% of their mean size), and too low in 2. On the same structures the error was 0.26 eV (30%) in HSE06-D3(BJ), 0.28 eV (33%) in rev-vdW-DF2, 0.48 eV (56%) in RPBE. Of 5 differences over 0.3 eV between those cases, r²SCAN+rVV10 had the right sign in 3, and was off by 0.45 eV (55%) on average. One reference was measured in supercritical CO₂, and one is our slope through two measured rates. No barrier of a metal precursor, or on a nitride, was checked. As a rough test of energies, one molecule's ligand exchanges in r²SCAN+rVV10 released this share of a whole cycle's measured heat, which includes the film's condensation: 72% for Al₂O₃. These checks, and any counts of repeated searches, are from calculations in our DFT code, another code. On our DFT code's structures for 81 cases, VASP's barriers and energies differed from that code's by a mean 0.016 eV in r²SCAN+rVV10 (1.4% of their mean size), by 0.009 eV or less in HSE06-D3(BJ) and RPBE (under 1%), and by 0.031 eV in rev-vdW-DF2 (3%). In the 38 quickest of 64 cases that were repeated whole, r²SCAN+rVV10's values differed by a median 0.013 eV (1%). But three of those searches ended with another path or site, and had values up to fourfold, or 1.5 eV, apart.", "In 97 random steps of this kind, searched with one potential, a second search with twice the tries found a path more than 0.1 eV lower, or one with no barrier, in 16, where barriers averaged 0.9 eV. Three slower ones hadn't ended, and neither search can find a mechanism that wasn't among its routes.", "In our DFT code, a finer k-mesh moved barriers and reaction energies by under 0.01 eV on average (under 1%), and by 0.17 eV at most.", "Energies are electronic ones, extrapolated to no smearing, with no zero-point, thermal or entropy terms and no spin–orbit coupling. They hold for this slab and coverage, and the slab's size wasn't varied for this case."], "reacting_bonds": {"site_and_mechanism": "at an OH bonded to one Si, with that group's own hydrogen, from a start that also touches an OH bonded to one Si (as the search began, since a pair that it drew together doesn't meet on the path)", "bonds_to_form": ["H109–O145", "Ti113–O105"], "bonds_to_break": ["O105–H109"], "pairs_that_the_search_drew_together": ["Ti113–O98"], "bonds_free_to_break_or_stay": ["Ti113–O145"]}, "outcome": "One saddle was found on the path. The path's largest rise is from the path's end to the products apart.", "values": [{"quantity": "barrier", "definition": "The energy of the saddle less that of the path's start.", "eV": {"r²SCAN+rVV10": 0.3, "HSE06-D3(BJ)": 0.39, "rev-vdW-DF2": 0.34, "RPBE": 0.84, "ωB97M-V on a cluster": 0.4}, "agreement": "The slab's 3 methods with dispersion span 0.09 eV, or 30% of r²SCAN+rVV10's value.", "zero_point_term_to_add_eV": {"r²SCAN+rVV10": -0.1}}, {"quantity": "saddle's energy from the gas", "definition": "The energy of the saddle less that of the reactants apart. It's negative where the saddle lies below the gas's level.", "eV": {"r²SCAN+rVV10": -1.02, "HSE06-D3(BJ)": -0.95, "rev-vdW-DF2": -0.83, "RPBE": 0.94, "ωB97M-V on a cluster": -0.92}, "agreement": "The slab's 3 methods with dispersion agree on the sign, and span 0.19 eV, or 19% of r²SCAN+rVV10's value. RPBE, without dispersion, has the opposite sign to r²SCAN+rVV10."}, {"quantity": "reverse barrier", "definition": "The energy of the saddle less that of the path's end.", "eV": {"r²SCAN+rVV10": 0.64, "HSE06-D3(BJ)": 0.64, "rev-vdW-DF2": 0.56, "RPBE": 0.39, "ωB97M-V on a cluster": 0.79}, "agreement": "The slab's 3 methods with dispersion span 0.08 eV, or 12% of r²SCAN+rVV10's value.", "zero_point_term_to_add_eV": {"r²SCAN+rVV10": -0.12}}, {"quantity": "largest rise", "definition": "Each method's own largest rise from one state to a later one, between the reactants and the products, among the states that it calculated. In r²SCAN+rVV10 it's from the path's end to the products apart.", "eV": {"r²SCAN+rVV10": 0.59, "HSE06-D3(BJ)": 0.39, "rev-vdW-DF2": 0.44, "RPBE": 0.94, "ωB97M-V on a cluster": 0.5}, "agreement": "The slab's 3 methods with dispersion span 0.20 eV, or 34% of r²SCAN+rVV10's value.", "zero_point_term_to_add_eV": {"r²SCAN+rVV10": -0.07}}, {"quantity": "adsorption energy", "definition": "The energy of the path's start less that of the reactants apart. It's negative where the gas binds, before it reacts. Only places near the reacting sites were searched.", "eV": {"r²SCAN+rVV10": -1.32, "HSE06-D3(BJ)": -1.33, "rev-vdW-DF2": -1.17, "RPBE": 0.1, "ωB97M-V on a cluster": -1.33}, "agreement": "The slab's 3 methods with dispersion agree on the sign, and span 0.16 eV, or 12% of r²SCAN+rVV10's value. RPBE, without dispersion, has the opposite sign to r²SCAN+rVV10."}, {"quantity": "reaction energy", "definition": "The energy of the products apart less that of the reactants apart. It's negative where the step releases energy. The surface after was relaxed from this path's end, and may not be in its lowest form.", "eV": {"r²SCAN+rVV10": -1.07, "HSE06-D3(BJ)": -1.23, "rev-vdW-DF2": -0.94, "RPBE": 0.03, "ωB97M-V on a cluster": -1.22}, "agreement": "The slab's 3 methods with dispersion agree on the sign, and span 0.29 eV, or 27% of r²SCAN+rVV10's value."}, {"quantity": "reaction energy to the lowest product found", "definition": "The same equation's energy, to the lowest product of a separate search over sites and conformers, which a learned potential proposed and DFT relaxed. No path to that product was calculated. This case's series take this value. Its route or site, before it relaxed: at an OH bonded to one Si, with the proton of a neighbour, an OH bonded to one Si. In it O98 is bonded to Si74 and Ti113; H102 is bonded to O105; O105 is bonded to H102 and Si81; Ti113 is bonded to O150, O98, O145, C120, C122, C118, C115 and C116.", "eV": {"r²SCAN+rVV10": -1.2, "HSE06-D3(BJ)": -1.39, "rev-vdW-DF2": -1.08, "RPBE": -0.05}, "agreement": "The slab's 3 methods with dispersion agree on the sign, and span 0.31 eV, or 26% of r²SCAN+rVV10's value. RPBE, without dispersion, has the same sign as r²SCAN+rVV10."}, {"quantity": "reaction energy before anything leaves", "definition": "The energy of the path's end less that of the reactants apart.", "eV": {"r²SCAN+rVV10": -1.66, "HSE06-D3(BJ)": -1.59, "rev-vdW-DF2": -1.39, "RPBE": 0.56, "ωB97M-V on a cluster": -1.71}, "agreement": "The slab's 3 methods with dispersion agree on the sign, and span 0.27 eV, or 16% of r²SCAN+rVV10's value. RPBE, without dispersion, has the opposite sign to r²SCAN+rVV10."}, {"quantity": "desorption energy of what leaves", "definition": "The energy of the products apart less that of the path's end. It includes the surface's relaxation afterwards, and no barrier to it was searched for.", "eV": {"r²SCAN+rVV10": 0.59, "HSE06-D3(BJ)": 0.36, "rev-vdW-DF2": 0.44, "RPBE": -0.52, "ωB97M-V on a cluster": 0.5}, "agreement": "The slab's 3 methods with dispersion agree on the sign, and span 0.23 eV, or 39% of r²SCAN+rVV10's value. RPBE, without dispersion, has the opposite sign to r²SCAN+rVV10.", "zero_point_term_to_add_eV": {"r²SCAN+rVV10": -0.07}}], "rate_constants": {"about": "log₁₀ of rates in s⁻¹ over one saddle at one site, by harmonic transition-state theory. Each takes its method's energies, and r²SCAN+rVV10's quantum vibrations of the atoms that the zero-point terms cover, with those under 50 cm⁻¹ raised to that. The spread is that of the methods with dispersion. It isn't the whole error, since tunnelling, other paths, anharmonic motion and the other atoms' entropy are left out. None is given where a barrier is too low for the theory, or from a molecule that the method binds by under 3kT. They haven't been checked against measurements, and aren't rates of growth or etching.", "tables": [{"of": "From the path's start over the saddle. The molecule can desorb instead, so this doesn't rank gases by how readily they react. Another stretch of the step rises by more than this barrier, so the whole step can be slower.", "rates": [{"celsius": 100, "log10_per_second": {"r²SCAN+rVV10": 9.9, "HSE06-D3(BJ)": 8.7, "rev-vdW-DF2": 9.4, "RPBE": null, "ωB97M-V on a cluster": 8.5}, "spread_in_decades": 1.4}, {"celsius": 200, "log10_per_second": {"r²SCAN+rVV10": 10.5, "HSE06-D3(BJ)": 9.6, "rev-vdW-DF2": 10.1, "RPBE": null, "ωB97M-V on a cluster": 9.4}, "spread_in_decades": 1.1}, {"celsius": 300, "log10_per_second": {"r²SCAN+rVV10": 10.9, "HSE06-D3(BJ)": 10.1, "rev-vdW-DF2": 10.6, "RPBE": null, "ωB97M-V on a cluster": 10.0}, "spread_in_decades": 0.9}, {"celsius": 400, "log10_per_second": {"r²SCAN+rVV10": 11.2, "HSE06-D3(BJ)": 10.5, "rev-vdW-DF2": 10.9, "RPBE": null, "ωB97M-V on a cluster": 10.4}, "spread_in_decades": 0.8}]}, {"of": "Backwards from the path's end over the saddle. The molecule can desorb instead, so this doesn't rank gases by how readily they react.", "rates": [{"celsius": 100, "log10_per_second": {"r²SCAN+rVV10": 5.5, "HSE06-D3(BJ)": 5.6, "rev-vdW-DF2": 6.7, "RPBE": null, "ωB97M-V on a cluster": 3.6}, "spread_in_decades": 3.1}, {"celsius": 200, "log10_per_second": {"r²SCAN+rVV10": 7.1, "HSE06-D3(BJ)": 7.1, "rev-vdW-DF2": 8.0, "RPBE": null, "ωB97M-V on a cluster": 5.5}, "spread_in_decades": 2.5}, {"celsius": 300, "log10_per_second": {"r²SCAN+rVV10": 8.0, "HSE06-D3(BJ)": 8.1, "rev-vdW-DF2": 8.8, "RPBE": null, "ωB97M-V on a cluster": 6.8}, "spread_in_decades": 2.0}, {"celsius": 400, "log10_per_second": {"r²SCAN+rVV10": 8.8, "HSE06-D3(BJ)": 8.8, "rev-vdW-DF2": 9.4, "RPBE": null, "ωB97M-V on a cluster": 7.7}, "spread_in_decades": 1.7}]}]}, "notes": ["HSE06-D3(BJ)'s exact exchange is on VASP's coarser grid (PRECFOCK = Fast). "], "states": {"about": "All of these are r²SCAN+rVV10's, unless a key names another method. An atom's number is its place in the cell, and a bonded neighbour is any atom within about 1.3 times the sum of the covalent radii, which at a saddle can be a mere contact. Energies count from the surface before the step, with any arriving gas far away. An imaginary wavenumber is from DFT's curvature along a direction that the optimiser's model gave, so its size is roughly a lower limit. Stiff vibrations are the harmonic ones above 1300 cm⁻¹, of the atoms around the reacting bonds alone. A slab's gap and edges are those of the whole thin slab at its k-points, surface states and underside included, so they aren't the material's own. Where a molecule has no bound empty level, its LUMO is a state of its box. The dipole is the whole cell's, and is positive where its positive end is on top. Bader's charges are from VASP's smooth valence density, in basins that critic2 found, and in tests lay up to 0.23 e from those of our DFT code (about 6% of Si's, and 10% of H's). Bader's charges are left out where their basins were doubtful, and on a slab with covalent bonds between like atoms, where their signs can mislead. Hirshfeld's are on another scale, and are usually several times smaller. ", "in_order": [{"state": "the surface before the step", "is": "a minimum", "lengths_Å": {"O105–H109": 0.96}, "stiff_vibrations_per_cm": [3706, 3773], "bonded_neighbours_Å": {"O98": "H102 0.97, Si74 1.63", "O105": "H109 0.96, Si81 1.63", "H109": "O105 0.96"}, "bader_charges_e": {"O98": -1.5, "O105": -1.49, "H109": 0.69}, "hirshfeld_charges_e": {"O98": -0.29, "O105": -0.28, "H109": 0.17}, "gap_eV": {"r²SCAN+rVV10": 6.71, "HSE06-D3(BJ)": 7.75}, "band_edges_from_the_vacuum_eV": {"r²SCAN+rVV10": {"highest_filled": -8.31, "lowest_empty": -1.6}, "HSE06-D3(BJ)": {"highest_filled": -9.2, "lowest_empty": -1.44}}, "dipole_e_Å": -0.1}, {"state": "the arriving gas", "is": "a molecule of TiC₁₃H₂₄O₃", "lengths_Å": {"Ti113–O145": 1.81}, "stiff_vibrations_per_cm": [1461, 1474, 1481, 2967, 3028, 3036], "bonded_neighbours_Å": {"Ti113": "O145 1.81, O140 1.83, O150 1.85, C120 2.36, C118 2.38, C122 2.39, C116 2.39, C115 2.41", "O145": "C144 1.39, Ti113 1.81"}, "bader_charges_e": {"Ti113": 2.1, "O145": -1.17}, "hirshfeld_charges_e": {"O145": -0.32}, "homo_lumo_gap_eV": {"r²SCAN+rVV10": 3.83, "HSE06-D3(BJ)": 4.85}}, {"state": "the path's start", "is": "a minimum", "energy_eV": -1.32, "lengths_Å": {"H109–O145": 1.71, "Ti113–O105": 3.29, "O105–H109": 0.98, "Ti113–O98": 3.84, "Ti113–O145": 1.91}, "stiff_vibrations_per_cm": [1460, 1475, 1479, 2998, 3075, 3093, 3254, 3349], "bonded_neighbours_Å": {"O98": "H102 0.99, Si74 1.61", "O105": "H109 0.98, Si81 1.61", "H109": "O105 0.98", "Ti113": "O140 1.82, O150 1.83, O145 1.91, C122 2.37, C115 2.37, C116 2.39, C120 2.39, C118 2.42", "O145": "C144 1.42, Ti113 1.91"}, "hirshfeld_charges_e": {"O98": -0.3, "O105": -0.28, "H109": 0.11, "O145": -0.26}, "gap_eV": {"r²SCAN+rVV10": 3.39, "HSE06-D3(BJ)": 4.43}, "dipole_e_Å": 0.66}, {"state": "the saddle", "is": "a saddle", "energy_eV": -1.02, "lengths_Å": {"H109–O145": 1.17, "Ti113–O105": 2.26, "O105–H109": 1.23, "Ti113–O98": 4.0, "Ti113–O145": 2.1}, "angles_deg": {"O105–H109–O145": 141, "Ti113–O145–H109": 81, "H109–O105–Ti113": 73, "O145–Ti113–O105": 62}, "imaginary_wavenumber_per_cm": 566, "stiff_vibrations_per_cm": [1457, 1475, 1483, 1759, 3013, 3089, 3113, 3298], "bonded_neighbours_Å": {"O98": "H102 0.99, Si74 1.61", "O105": "H109 1.23, Si81 1.60, Ti113 2.26", "H109": "O145 1.17, O105 1.23", "Ti113": "O140 1.83, O150 1.85, O145 2.10, O105 2.26, C115 2.39, C122 2.39, C120 2.39, C116 2.40, C118 2.42", "O145": "H109 1.17, C144 1.42, Ti113 2.10"}, "hirshfeld_charges_e": {"O98": -0.3, "O105": -0.34, "H109": 0.09, "O145": -0.2}, "gap_eV": {"r²SCAN+rVV10": 3.19, "HSE06-D3(BJ)": 4.2}, "dipole_e_Å": 0.5}, {"state": "the path's end", "is": "a minimum", "energy_eV": -1.66, "lengths_Å": {"H109–O145": 0.98, "Ti113–O105": 1.91, "O105–H109": 2.47, "Ti113–O98": 3.73, "Ti113–O145": 2.29}, "bonded_neighbours_Å": {"O98": "H102 0.98, Si74 1.60", "O105": "Si81 1.59, Ti113 1.91", "H109": "O145 0.98", "Ti113": "O150 1.88, O140 1.89, O105 1.91, O145 2.29, C115 2.37, C116 2.41, C122 2.41, C120 2.42, C118 2.43", "O145": "H109 0.98, C144 1.43, Ti113 2.29"}, "hirshfeld_charges_e": {"O98": -0.3, "O105": -0.41, "H109": 0.12, "O145": -0.19}, "gap_eV": {"r²SCAN+rVV10": 2.94, "HSE06-D3(BJ)": 4.0}, "dipole_e_Å": 0.68}, {"state": "the surface after the step", "is": "a minimum", "lengths_Å": {"Ti113–O105": 1.86, "Ti113–O98": 3.79}, "stiff_vibrations_per_cm": [3416], "bonded_neighbours_Å": {"O98": "H102 0.98, Si74 1.61", "O105": "Si81 1.60, Ti113 1.86", "Ti113": "O150 1.83, O140 1.84, O105 1.86, C115 2.35, C122 2.36, C120 2.38, C116 2.38, C118 2.40"}, "hirshfeld_charges_e": {"O98": -0.3, "O105": -0.41}, "gap_eV": {"r²SCAN+rVV10": 3.63, "HSE06-D3(BJ)": 4.63}, "band_edges_from_the_vacuum_eV": {"r²SCAN+rVV10": {"highest_filled": -5.42, "lowest_empty": -1.79}, "HSE06-D3(BJ)": {"highest_filled": -5.92, "lowest_empty": -1.29}}, "dipole_e_Å": 0.77}, {"state": "the leaving gas", "is": "a molecule of CH₄O", "lengths_Å": {"H109–O145": 0.96}, "stiff_vibrations_per_cm": [1366, 1464, 1486, 1500, 2981, 3036, 3108, 3797], "bonded_neighbours_Å": {"H109": "O145 0.96", "O145": "H109 0.96, C144 1.42"}, "bader_charges_e": {"H109": 0.6, "O145": -1.16}, "hirshfeld_charges_e": {"H109": 0.16, "O145": -0.24}, "homo_lumo_gap_eV": {"r²SCAN+rVV10": 6.39, "HSE06-D3(BJ)": 7.05}}]}, "structures": {"about": "Positions in Å of the reacting groups and the atoms that hold them, with the vacuum along +z. The slab is periodic in its plane, so two bonded atoms may be printed a cell apart. The minima and saddles are r²SCAN+rVV10's.", "the path's start": "Si74 1.16 10.62 12.35; Si81 5.08 12.28 12.77; O98 1.16 11.32 13.80; H102 1.89 11.18 14.45; O105 5.06 11.59 14.22; H109 4.27 11.14 14.58; Ti113 3.26 12.26 16.88; C114 2.94 12.68 20.22; C115 3.92 12.38 19.15; C116 4.72 13.32 18.45; C117 4.69 14.80 18.69; C118 5.56 12.61 17.54; C119 6.64 13.16 16.68; C120 5.26 11.22 17.68; C121 6.00 10.14 16.97; C122 4.25 11.08 18.67; C123 3.66 9.81 19.19; H124 3.40 12.56 21.21; H125 2.07 12.02 20.17; H126 2.57 13.71 20.15; H127 3.71 15.24 18.47; H128 5.43 15.33 18.09; H129 4.90 15.02 19.74; H130 6.46 12.97 15.61; H131 7.59 12.67 16.92; H132 6.78 14.23 16.82; H133 6.17 10.38 15.92; H134 6.99 9.99 17.43; H135 5.48 9.18 17.03; H136 4.01 9.62 20.21; H137 3.94 8.95 18.58; H138 2.57 9.86 19.23; C139 3.95 14.85 15.35; O140 3.24 13.71 15.78; H141 4.90 14.94 15.89; H142 3.36 15.75 15.53; H143 4.16 14.78 14.28; C144 2.62 9.47 15.93; O145 2.99 10.82 15.66; H146 3.51 8.86 16.15; H147 2.13 9.04 15.05; H148 1.93 9.43 16.78; C149 0.41 12.61 16.97; O150 1.60 12.27 17.67; H151 0.34 12.09 16.00; H152 0.37 13.69 16.79; H153 -0.45 12.32 17.58", "the saddle": "Si74 1.17 10.60 12.35; Si81 5.06 12.29 12.84; O98 1.20 11.23 13.83; H102 1.97 11.04 14.40; O105 4.95 11.66 14.31; H109 4.14 10.79 14.62; Ti113 4.14 12.25 16.33; C114 4.28 12.95 19.67; C115 5.08 12.45 18.52; C116 5.88 13.24 17.65; C117 6.11 14.71 17.82; C118 6.52 12.38 16.73; C119 7.55 12.74 15.72; C120 6.09 11.04 17.01; C121 6.58 9.84 16.30; C122 5.21 11.09 18.13; C123 4.56 9.95 18.83; H124 4.84 12.82 20.61; H125 3.34 12.40 19.77; H126 4.04 14.01 19.57; H127 5.17 15.28 17.77; H128 6.78 15.11 17.06; H129 6.56 14.91 18.79; H130 7.54 12.06 14.87; H131 8.55 12.69 16.17; H132 7.43 13.75 15.33; H133 6.59 10.01 15.22; H134 7.62 9.61 16.59; H135 5.98 8.95 16.51; H136 5.00 9.81 19.82; H137 4.67 9.02 18.28; H138 3.49 10.14 18.98; C139 4.42 14.99 15.01; O140 3.77 13.89 15.61; H141 5.49 14.98 15.21; H142 4.00 15.93 15.40; H143 4.28 14.97 13.93; C144 2.87 9.31 15.88; O145 3.27 10.59 15.38; H146 3.73 8.68 16.06; H147 2.22 8.83 15.14; H148 2.31 9.46 16.80; C149 1.35 12.59 17.00; O150 2.64 12.20 17.42; H151 1.06 12.13 16.05; H152 1.31 13.68 16.88; H153 0.62 12.30 17.76", "the path's end": "Si74 1.13 10.58 12.39; Si81 5.08 12.30 12.85; O98 0.92 11.17 13.86; H102 1.52 11.26 14.63; O105 4.89 11.70 14.31; H109 4.13 9.38 14.70; Ti113 3.92 11.96 15.92; C114 3.13 12.13 19.25; C115 4.25 11.97 18.27; C116 5.05 13.03 17.76; C117 4.88 14.46 18.14; C118 6.07 12.45 16.95; C119 7.20 13.13 16.25; C120 5.89 11.04 16.97; C121 6.76 10.08 16.24; C122 4.79 10.74 17.81; C123 4.32 9.39 18.23; H124 3.51 12.09 20.28; H125 2.40 11.32 19.15; H126 2.61 13.08 19.13; H127 3.89 14.84 17.89; H128 5.62 15.10 17.66; H129 5.01 14.57 19.23; H130 7.19 12.92 15.18; H131 8.16 12.76 16.64; H132 7.19 14.21 16.39; H133 6.86 10.37 15.19; H134 7.78 10.06 16.66; H135 6.37 9.06 16.29; H136 4.72 9.14 19.21; H137 4.65 8.62 17.53; H138 3.23 9.34 18.30; C139 4.29 14.83 15.09; O140 3.47 13.74 15.48; H141 5.31 14.72 15.45; H142 3.87 15.76 15.47; H143 4.33 14.89 14.00; C144 2.48 8.84 15.64; O145 3.49 9.80 15.31; H146 2.93 7.94 16.07; H147 1.90 8.57 14.76; H148 1.82 9.31 16.37; C149 1.05 12.52 16.70; O150 2.07 11.70 16.19; H151 0.24 12.60 15.97; H152 1.42 13.54 16.91; H153 0.65 12.10 17.62"}, "run_times": ["search for the step's paths with the learned potential PET-MAD and D3(BJ) (153 atoms): 6,129 s on 16 vCPUs (AMD EPYC).", "first guesses at the step's saddles with the learned potential PET-MAD and D3(BJ) (153 atoms): 700 s on 16 vCPUs (AMD EPYC).", "searches for saddles and their ends with a learned potential, and not DFT, 3 runs (153 atoms): 48 to 261 s each on one shared H100.", "relaxations with a learned potential, and not DFT, 2 runs (147 to 153 atoms): 55 to 73 s each on one shared H100.", "checks of the proposed structures with the learned potential PET-MAD and D3(BJ), 2 runs (153 atoms): 119 to 659 s each on 8 vCPUs (AMD EPYC).", "search for the lowest product with the learned potential PET-MAD and D3(BJ) (153 atoms): 1,391 s on 16 vCPUs (AMD EPYC).", "single points of a molecule or a capped cluster in HSE06-D3(BJ), ωB97M-V, r²SCAN+rVV10, in a triple-zeta basis, in PySCF, 2 runs (6 to 12 atoms): 17 to 38 s each on 8 vCPUs (AMD EPYC, Intel Xeon).", "single points of a molecule or a capped cluster in HSE06-D3(BJ), ωB97M-V, r²SCAN+rVV10, in a triple-zeta basis, in PySCF (41 atoms): 584 s on 16 vCPUs (Intel Xeon).", "single points of a molecule or a capped cluster in HSE06-D3(BJ), ωB97M-V, r²SCAN+rVV10, in a triple-zeta basis, in PySCF, 4 runs (47 to 53 atoms): 529 to 725 s each on 32 vCPUs (Intel Xeon)."]}